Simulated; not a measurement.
{"formula": "CuAu3Zn", "space_group": "C2/c", "property": "relaxed structure and formation energy", "method": {"name": "r²SCAN", "program": "dft", "known_error": "On alloys and other crystals with few anions or none in our tests, it missed measured formation enthalpies by 0.05 eV per atom and volumes by 1.5% on average. Its competing phases and elements may have used any of our builds. Put on one zero, their energies agreed within 0.13 meV per atom in nine of ten, but about one magnetic run in fifty ended in another state."}, "notes": ["A learned potential took the relaxation's first steps, and DFT finished it. No distortion of lower symmetry was looked for, except any that an order of spins or orbitals brings, so the crystal may be unstable against one.", "The values with spin–orbit coupling rest on a further run, with no atom moved. All the others leave it out.", "The hull is built from a list of measured and predicted phases of these elements, in the same method. Most of those were relaxed by a learned potential and then loosely by DFT, which in a few left the potential's cell as it was.", "In our tests the cohesive energies of 22 transition metals missed by 0.4 eV per atom on average, and a compound carries its elements' errors in proportion.", "The states at the Fermi level are averaged over about 0.1 eV.", "A label such as Au1 counts that element's sites, in the structure's order.", "The formation energy is relative to fcc Cu, fcc Au and hcp Zn.", "Our list of phases has no other structure of this formula, so none was compared."], "structure": {"cell": {"a": 4.57, "b": 15.117, "c": 4.572, "beta": 99.71}, "sites": [["Cu", "4e", 0, 0.152, 0.25], ["Au", "4e", 0, 0.5595, 0.25], ["Au", "4e", 0, 0.7503, 0.25], ["Au", "4e", 0, 0.9413, 0.25], ["Zn", "4e", 0, 0.3468, 0.25]], "relaxed_in": "r²SCAN", "before_relaxation": {"source": "a calculated one from the Alexandria database", "space_group": "C2/c", "cell": {"a": 4.695, "b": 15.167, "c": 4.676, "beta": 102.9}, "sites": [["Cu", "4e", 0, 0.1521, 0.25], ["Au", "4e", 0, 0.5591, 0.25], ["Au", "4e", 0, 0.7504, 0.25], ["Au", "4e", 0, 0.9419, 0.25], ["Zn", "4e", 0, 0.3466, 0.25]]}}, "values": {"formation_energy_eV_per_atom": -0.129, "energy_above_hull_meV_per_atom": 3, "cohesive_energy_eV_per_atom": 3.26, "band_gap_eV": 0.0, "states_at_fermi_level_per_eV_per_atom": 0.26, "unenhanced_sommerfeld_coefficient_mJ_per_K2_per_mol_of_atoms": 0.6, "density_g_per_cm3": 15.36, "volume_Å3_per_atom": 15.57, "magnetic_order": "none", "formation_energy_with_spin_orbit_eV_per_atom": -0.137, "band_gap_with_spin_orbit_eV": 0.0, "states_at_fermi_level_with_spin_orbit_per_eV_per_atom": 0.26, "dimensions_of_bonding": 3, "is_polar": false, "nearest_neighbours_Å": {"Cu–Au": 2.68, "Au–Zn": 2.69}, "neighbours": {"Cu": "9 Au (8 at 2.68 to 2.73 and 1 at 3.18 Å) and 3 Zn at 2.95 Å", "Au1": "2 Cu at 2.68 Å, 3 Zn (2 at 2.69 and 1 at 3.22 Å) and 7 Au at 2.88 to 2.95 Å", "Au2": "4 Zn (2 at 2.71 and 2 at 2.72 Å), 4 Cu (2 at 2.72 and 2 at 2.73 Å) and 4 Au (1 at 2.88, 1 at 2.89 and 2 at 2.95 Å) [cuboctahedron]", "Au3": "3 Cu (2 at 2.69 and 1 at 3.18 Å), 2 Zn at 2.69 Å and 7 Au (3 at 2.89, 2 at 2.90 and 2 at 2.95 Å)", "Zn": "9 Au (8 at 2.69 to 2.72 and 1 at 3.22 Å) and 3 Cu at 2.95 Å"}, "lowest_mixture_of_other_formulas": [{"formula": "Au3Zn", "space_group": "Cmce", "share_of_atoms": 0.4, "formation_energy_eV_per_atom": -0.149, "structure_is_from": "the Materials Project"}, {"formula": "CuAu2Zn", "space_group": "Fm-3m", "share_of_atoms": 0.4, "formation_energy_eV_per_atom": -0.153, "structure_is_from": "the Materials Project"}, {"formula": "CuAu", "space_group": "P4/mmm", "share_of_atoms": 0.2, "formation_energy_eV_per_atom": -0.055, "structure_is_from": "the Materials Project"}], "energy_above_that_mixture_meV_per_atom": 3}, "notes_on_the_results": {"notes": ["The relaxed crystal is itself among the listed phases, one from Alexandria.", "No lower state came from starting with parallel spins."]}, "run_times": {"relaxation_and_ground_state": ["The learned potential PET-MAD, first guess at the structure, which DFT may not use (10 atoms): 18 s on 4 vCPUs (AMD EPYC).", "r²SCAN single point, 2 runs (10 atoms): 18 s (60 k-points, spin-polarised) and 18 s (216 k-points, light settings) on 4 vCPUs (AMD EPYC).", "r²SCAN single point, 3 runs (10 atoms): from 10 s (216 k-points, spin-polarised, light settings) to 14 s (600 k-points) on 16 vCPUs (AMD EPYC), summing to 35 s.", "r²SCAN relaxation, 2 runs (10 atoms): 16 s (280 k-points, 7 steps) and 24 s (600 k-points, 5 steps) on 16 vCPUs (AMD EPYC).", "r²SCAN single point with band energies (10 atoms, 320 k-points, bands at 448 k-points): 25 s on 16 vCPUs (AMD EPYC).", "r²SCAN single point with density of states (10 atoms, 135 k-points, 1,080-point k-mesh for the density of states): 15 s on 16 vCPUs (AMD EPYC).", "r²SCAN+SOC single point with density of states (10 atoms, 135 k-points, 1,080-point k-mesh for the density of states): 33 s on 16 vCPUs (AMD EPYC).", "Together these used 43 vCPU-minutes."]}}